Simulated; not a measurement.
{"fragment": "NH3", "formula": "H3N", "face": "η₂-CuAl(001)", "about": "Part of a network of reactions for the thermal atomic layer deposition of CuAl on itself. The slab was cut from the crystal at rev-vdW-DF2's lattice (a = 12.064, b = 4.085, c = 6.914 Å), and is 11.3 Å thick, with its lowest 70% of atoms held and Al and Cu outermost. That cell is monoclinic, with β = 124.9°. In rev-vdW-DF2 it had the lowest surface energy of 43 endings of 6 low-index faces that aren't polar, each in its smallest cell, at chemical potentials midway between those of the film's equilibria with its two neighbouring solids. In rev-vdW-DF2's tests of this slab with Cl, CO and an adatom, a finer k-mesh than the energies' moved an energy of adsorption by up to 0.02 eV (1.6%), a wider cell (where the site was the same) by 0.01 eV (1.1%), and more held layers by 0.05 eV (3.6%), where the percentages are of those energies' mean size. The film is taken to be this form of the crystal, though it may grow in another, or be amorphous.", "method": "Plane-wave PAW DFT. rev-vdW-DF2 made the structures and vibrations, from starts that learned potentials proposed, and r²SCAN+rVV10, optB88-vdW and RPBE are single points on those structures. optB88-vdW is close kin to rev-vdW-DF2, so their agreement shows little, and RPBE has no dispersion, so it binds large fragments too weakly. A star marks what is adsorbed. Each fragment is alone in its cell on a clean face, where a film that grows is crowded and rough. Energies are electronic, with no zero-point energy unless they say so. The slab is Al60Cu55, with its lowest 80 atoms held, in a cell of 1.23 nm² by 27.5 Å, with a dipole correction. Its k-mesh is 2×2 shifted for structures and 3×3 shifted for energies, which are extrapolated from a Gaussian smearing of 0.2 eV. Each energy had a search for lower electronic states. rev-vdW-DF2's also tested for a magnet, and the other methods have spin only where it found one. Free molecules and solids were relaxed in rev-vdW-DF2 too, in cells and meshes of their own, and each method has one cutoff for them and the slab. Atoms count as bonded within 1.22 times the sum of their covalent radii plus 0.1 Å, and hollows of different stacking aren't told apart. Wavenumbers are with the slab held still, so by the reduced mass the stretch of a bond to one of its atoms is too low, by up to about half where that atom is much the lighter.", "search": "The learned potential PET-MAD relaxed 32 starts, which were made by docking it at random sites. It then tried 16 changes to the lowest. Another learned potential relaxed 96 more starts. DFT relaxed 2 of the proposed structures.", "known_errors": ["Against 9 binding energies of H, O and small molecules on Ru, Rh and Ir, derived from measurements, the mean absolute error was 0.33 eV (29% of the mean size) in rev-vdW-DF2, 0.49 (43%) in r²SCAN+rVV10, 0.33 (29%) in optB88-vdW and 0.29 (25%) in RPBE. In rev-vdW-DF2, all of them were too strong. RPBE's error is mostly that of NH₃ and two alkanes, which it binds too weakly or not at all. In rev-vdW-DF2, 7 differences between them of over 0.2 eV (0.61 on average) were 25% off, and 100% had the right sign. So rev-vdW-DF2 missed our pass mark (0.2 eV and 25%, with differences under 50% off and 85% right in sign). Trends between faces are barely tested. No measured case had a halogen, a precursor or a large ligand, or was on Mo or a compound.", "A random 75 early fragments were searched again, about three times as hard and from another seed. In rev-vdW-DF2 that found a state over 0.1 eV lower (3% of a mean formation energy) in 6 of them, by at most 0.8 eV. The larger ones among them had had about 50 to 65 starts on PET-MAD, where later ones have 112."], "adsorption_energy_eV": {"reaction": "NH3(g) → NH3*", "rev-vdW-DF2": -1.12, "r²SCAN+rVV10": -1.25, "optB88-vdW": -1.12, "RPBE": -0.74, "range": "0.51 eV, 48% of their mean size (0.13 eV without RPBE)", "signs": "agree"}, "desorption": {"about": "Whole, by detailed balance with an ideal gas, assuming that every collision sticks with no barrier, on 15 sites a nm². It may react sooner. The adsorbate's atoms vibrate harmonically on a rigid slab, with imaginary modes and those under 50 cm⁻¹ raised to that, which understates the entropy of what is loosely bound.", "°C": [200, 300, 400], "rev-vdW-DF2_zero_point_change_on_adsorbing_eV": 0.1, "free_energy_of_adsorption_at_10_Pa_eV": {"rev-vdW-DF2": [0.03, 0.25, 0.47], "r²SCAN+rVV10": [-0.1, 0.12, 0.34], "optB88-vdW": [0.02, 0.24, 0.46], "RPBE": [0.4, 0.62, 0.84]}, "log10_rate_constant_per_s": {"rev-vdW-DF2": [4.6, 6.4, 7.7], "r²SCAN+rVV10": [3.2, 5.3, 6.7], "optB88-vdW": [4.5, 6.4, 7.6], "RPBE": [8.5, 9.7, 10.5], "range": [5.3, 4.4, 3.8], "range_without_RPBE": [1.4, 1.1, 1.0]}}, "in_rev-vdW-DF2": {"bonded": "N to 1 Al", "bonds_to_the_slab_Å": {"N1–Al(s)": [2.05]}, "own_bonds_Å": {"N1–H2": 1.03, "N1–H3": 1.03, "N1–H4": 1.03}, "bader_charge_e": -0.06, "bader_charges_e": {"N1": -1.23, "H2": 0.39, "H3": 0.39, "H4": 0.39}, "work_function_eV": {"clean": 4.09, "with_it": 3.41}, "largest_move_of_a_slab_atom_Å": 0.12, "wavenumbers_cm-1": "88 103 127 331 610 611 1199 1575 1580 3260 3374 3418", "structure_Å": "N1 0.00 0.00 2.02; H2 0.52 0.89 1.96; H3 -0.87 0.16 2.54; H4 0.58 -0.67 2.54; Al(s) -0.39 -0.66 0.12"}, "run_times": ["a search for a fragment's poses with the learned potential PET-MAD (119 atoms): 236 s on 16 vCPUs (AMD EPYC).", "relaxations with a learned potential, and not DFT (119 atoms): 9 s on one shared H100.", "rev-vdW-DF2 relaxation of a slab, 3 runs (115 to 119 atoms): 84 to 115 s each on 16 vCPUs (AMD EPYC, Intel Xeon).", "rev-vdW-DF2 single point on a slab, with a search for lower electronic states, 3 runs (115 to 119 atoms): 61 to 696 s each on 16 vCPUs (AMD EPYC, Intel Xeon).", "r²SCAN+rVV10 single point on a slab, with a search for lower electronic states, 2 runs (115 to 119 atoms): 171 to 808 s each on 16 vCPUs (AMD EPYC, Intel Xeon).", "optB88-vdW single point on a slab, with a search for lower electronic states, 2 runs (115 to 119 atoms): 52 to 266 s each on 16 vCPUs (Intel Xeon).", "RPBE single point on a slab, with a search for lower electronic states, 2 runs (115 to 119 atoms): 43 to 70 s each on 16 vCPUs (AMD EPYC, Intel Xeon).", "rev-vdW-DF2 force constants of an adsorbate by finite differences in the DFT code (119 atoms): 674 s on 16 vCPUs (AMD EPYC)."]}